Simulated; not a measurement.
{"formula": "Y2MgAu3Al4", "space_group": "P-4m2", "property": "plasma frequency and Fermi velocity", "method": {"name": "r²SCAN", "program": "The DFT code and BoltzTraP2 26.3.1", "known_error": "In our tests on 28 metals, its plasma frequencies missed the measured ones by 13% in the median and were mostly too high, most of all in the magnets Fe and FeSn, at 1.7 and 2.6 times the measured."}, "notes": ["BoltzTraP2 interpolated the bands from 654 irreducible k-points. The sums over the Fermi surface are at 300 K, without spin–orbit coupling. The plasma frequency is Drude's, unscreened. All electrons are taken to have one mean free path λ, which isn't calculated. Correlations that make electrons heavier are left out."], "structure": {"cell": {"a": 4.213, "c": 11.155}, "sites": [["Y", "2g", 0, 0.5, 0.2562], ["Mg", "1a", 0, 0, 0], ["Au", "1b", 0.5, 0.5, 0], ["Au", "2g", 0, 0.5, 0.632], ["Al", "1c", 0.5, 0.5, 0.5], ["Al", "1d", 0, 0, 0.5], ["Al", "2g", 0, 0.5, 0.8525]], "relaxed_in": "r²SCAN", "starting_structure": "a calculated one from the Alexandria database"}, "values": {"plasma_frequency_eV": 5.08, "rms_fermi_velocity_1e5_m_per_s": 6.8, "resistivity_times_mean_free_path_1e-16_ohm_m2": 13.7, "lowest_plasma_frequency_eV": 4.14, "highest_plasma_frequency_eV": 5.49, "resistivity_times_mean_free_path_along_best_axis_1e-16_ohm_m2": 11.8, "resistivity_times_mean_free_path_along_worst_axis_1e-16_ohm_m2": 19.7}, "ground_state": {"method": "r²SCAN", "program": "dft", "energy_above_hull_meV_per_atom": 46, "magnetic_order": "none"}, "notes_on_the_results": {"notes": ["The plasma frequency is 5.49 eV in the ab plane and 4.14 along c, with a root mean square of 5.08. On their own k-mesh, these sums have 0.42 states per eV and atom at the Fermi level.", "The resistivity times λ is 11.8 × 10⁻¹⁶ Ω m² in the ab plane and 19.7 along c, with a harmonic mean of 13.7."]}, "run_times": {"this_property": ["r²SCAN single point with band energies (10 atoms, 256 k-points, bands at 50 k-points): 11 s on 4 vCPUs (AMD EPYC).", "r²SCAN single point with band energies, 6 runs (10 atoms, 256 k-points): from 11 s (bands at 105 k-points) to 20 s (bands at 654 k-points) on 16 vCPUs (AMD EPYC), summing to 92 s.", "BoltzTraP2, band interpolation and Boltzmann transport, 4 runs (10 atoms, 7 bands): from 6 s (50 irreducible k-points) to 9 s (654 irreducible k-points) on 4 vCPUs, summing to 30 s.", "Together these used 27 vCPU-minutes."]}}